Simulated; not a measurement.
{"formula": "SrIn2As2", "space_group": "P6_3/mmc", "property": "relaxed structure and ground state", "method": {"name": "rev-vdW-DF2", "program": "VASP 6.6.1", "in_general": "The crystal is relaxed with density functional theory in VASP, a plane-wave PAW code, using rev-vdW-DF2, a nonlocal van der Waals functional, with spin. DFT starts from a learned potential's guess (PET-MAD or PET-OMat) where that lies near the starting structure, and from the starting structure too where the guess goes far. A few collinear magnetic orders are tried wherever a moment survives, and the relaxation keeps the starting symmetry unless such an order lowers it. All this is at 0 K, for perfectly ordered crystals, without zero-point energy, spin–orbit coupling or a Hubbard U. VASP gives the energies, forces and stresses, and our own optimiser moves the atoms and the cell, with the stress corrected for the finite cutoff."}, "values": {"volume_Å3_per_atom": 28.57, "density_g_per_cm3": 5.43, "formation_energy_eV_per_atom": -0.639, "band_gap_eV": 0.0, "magnetic_order": "none"}, "structure": {"cell": {"a": 4.266, "c": 18.128}, "sites": [["Sr", "2a", 0, 0, 0], ["In", "4f", "1/3", "2/3", 0.1727], ["As", "4f", "1/3", "2/3", 0.6075]], "relaxed_in": "rev-vdW-DF2", "starting_structure": "a calculated one from the Materials Project", "before_relaxation": {"space_group": "P6_3/mmc", "cell": {"a": 4.259, "c": 18.205}, "sites": [["Sr", "2a", 0, 0, 0], ["In", "4f", "1/3", "2/3", 0.1731], ["As", "4f", "1/3", "2/3", 0.6088]]}}, "notes_on_the_results": {"notes": ["Relaxed SrIn₂As₂: space group P6_3/mmc, 10 atoms in the primitive cell, 28.57 Å³ per atom, 5.43 g/cm³", "Neighbours: Sr has 6 As at 3.14 Å [SrAs₆ octahedron, angles 86 to 94°]. In has 3 As at 2.73 Å and 1 In at 2.80 Å [InAs₃, with angles of 103°]. As has 3 In at 2.73 Å and 3 Sr at 3.14 Å. The shortest Sr–In distance is 3.98 Å.", "Formation energy: −0.639 eV per atom, from fcc Sr (space group Fm-3m), tetragonal In (space group I4/mmm) and grey As (space group R-3m).", "Magnetism: no moments survive from a start with parallel spins.", "Band gap (rev-vdW-DF2): none, or under 0.05 eV, as the valence and conduction bands touch or nearly do. They are at most 0.01 eV apart, and the search goes no further. The density of states at the Fermi level, averaged over about 0.1 eV, is under 0.02 per eV per atom."]}, "run_times": {"this_calculation": ["VASP, rev-vdW-DF2 single point, 2 runs (10 atoms): 62 s (25 k-points, spin-polarised, light settings) and 2.4 min (98 k-points) on 16 vCPUs (AMD EPYC).", "The learned potential PET-OMat, finite-difference Hessian to precondition DFT's relaxation (10 atoms): 7 s on 4 vCPUs (Intel Xeon).", "VASP, rev-vdW-DF2 relaxation (10 atoms, 72 k-points, 5 steps): 9.5 min on 16 vCPUs (AMD EPYC).", "VASP, rev-vdW-DF2 single point with band energies (10 atoms, 98 k-points, bands at 244 k-points): 23 min on 16 vCPUs (AMD EPYC).", "Together these used 9.6 vCPU-hours."]}}